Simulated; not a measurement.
{"formula": "NaGe3P3", "space_group": "Pmc2_1", "property": "Raman spectrum", "method": {"name": "harmonic modes at Γ, from force constants, Born charges and Raman tensors by perturbation theory in r²SCAN, with Placzek's formula for a powder's areas at 532 nm and 300 K, off resonance", "program": "The DFT code, with our own scripts for the modes, their symmetries and their areas", "known_error": "In our tests on 40 insulators, half of 110 measured Raman lines were met within 1.4%, and nine in ten within 7%; the line of largest area was the one that is measured strongest in 8 of 10 crystals (whose spectra we took from memory), and no efficiency was set against a measured one."}, "notes": ["Strongest means of largest area. Widths aren't calculated, and a narrow line may stand taller.", "Only a few kinds of bond are examined in naming a mode's motion, so it may also stretch others.", "Polar modes are given at their transverse frequencies, with only the Raman area that is scattered within about 15 cm⁻¹ of those. Their longitudinal and oblique waves scatter at other frequencies, and are left out of the lines, the total and the shares.", "Stability away from Γ wasn't calculated.", "The remaining notes are on the crystal's structure and ground state.", "The gap in r²SCAN is typically 20 to 30% too narrow, by our tests."], "caution": "Some of these results are doubtful; see the notes after them.", "values": {"lines_allowed_by_symmetry": 39, "strongest_line_cm-1": 92, "strongest_line_percent_of_area": 16, "strongest_line_efficiency_1e-9_per_cm_per_sr": 1400, "total_efficiency_1e-9_per_cm_per_sr": 8800, "lines": [{"frequency_cm-1": 47, "symmetry": "A1", "area_percent_of_strongest": null, "kinetic_energy_and_motion": "Ge 71%, P 20%"}, {"frequency_cm-1": 60, "symmetry": "A2", "area_percent_of_strongest": 3, "kinetic_energy_and_motion": "Ge 57%, Na 22%, P 21%"}, {"frequency_cm-1": 73, "symmetry": "B2", "area_percent_of_strongest": "<1", "kinetic_energy_and_motion": "Ge 76%, P 23%"}, {"frequency_cm-1": 90, "symmetry": "B2", "area_percent_of_strongest": "<1", "kinetic_energy_and_motion": "Ge 59%, Na 23%, P 18%"}, {"frequency_cm-1": 90, "symmetry": "B1", "area_percent_of_strongest": 18, "kinetic_energy_and_motion": "Na 43%, Ge 41%, P 16%"}, {"frequency_cm-1": 92, "symmetry": "A1", "area_percent_of_strongest": 100, "kinetic_energy_and_motion": "Ge 62%, P 28%"}, {"frequency_cm-1": 99, "symmetry": "A2", "area_percent_of_strongest": 1, "kinetic_energy_and_motion": "Na 44%, Ge 42%"}, {"frequency_cm-1": 100, "symmetry": "A2", "area_percent_of_strongest": 3, "kinetic_energy_and_motion": "Ge 72%, P 24%"}, {"frequency_cm-1": 105, "symmetry": "B1", "area_percent_of_strongest": 31, "kinetic_energy_and_motion": "Na 47%, Ge 43%"}, {"frequency_cm-1": 111, "symmetry": "A2", "area_percent_of_strongest": 1, "kinetic_energy_and_motion": "Ge 55%, Na 30%"}, {"frequency_cm-1": 117, "symmetry": "A1", "area_percent_of_strongest": 16, "kinetic_energy_and_motion": "Na 53%, Ge 35%"}, {"frequency_cm-1": 119, "symmetry": "B1", "area_percent_of_strongest": 3, "kinetic_energy_and_motion": "Ge 75%, P 22%"}, {"frequency_cm-1": 125, "symmetry": "B2", "area_percent_of_strongest": 6, "kinetic_energy_and_motion": "Na 54%, Ge 33%"}, {"frequency_cm-1": 144, "symmetry": "A1", "area_percent_of_strongest": 14, "kinetic_energy_and_motion": "Na 73%, Ge 21%"}, {"frequency_cm-1": 147, "symmetry": "B2", "area_percent_of_strongest": 7, "kinetic_energy_and_motion": "Na 59%, Ge 27%"}, {"frequency_cm-1": 166, "symmetry": "B2", "area_percent_of_strongest": 12, "kinetic_energy_and_motion": "Ge 55%, P 23%, Na 23%"}, {"frequency_cm-1": 174, "symmetry": "A1", "area_percent_of_strongest": 59, "kinetic_energy_and_motion": "Ge 56%, P 35%"}, {"frequency_cm-1": 177, "symmetry": "A1", "area_percent_of_strongest": 62, "kinetic_energy_and_motion": "Ge 60%, P 21%, Na 19%"}, {"frequency_cm-1": 186, "symmetry": "B2", "area_percent_of_strongest": 12, "kinetic_energy_and_motion": "Ge 54%, Na 28%, P 18%"}, {"frequency_cm-1": 199, "symmetry": "A1", "area_percent_of_strongest": 59, "kinetic_energy_and_motion": "Ge 65%, Na 20%"}, {"frequency_cm-1": 205, "symmetry": "B2", "area_percent_of_strongest": 8, "kinetic_energy_and_motion": "Ge 79%, P 17%"}, {"frequency_cm-1": 304, "symmetry": "B2", "area_percent_of_strongest": "<1", "kinetic_energy_and_motion": "P 86%; stretches Ge–P"}, {"frequency_cm-1": 311, "symmetry": "A2", "area_percent_of_strongest": "<1", "kinetic_energy_and_motion": "P 77%, Ge 23%; stretches Ge–P"}, {"frequency_cm-1": 311, "symmetry": "A1", "area_percent_of_strongest": 2, "kinetic_energy_and_motion": "P 67%, Ge 33%; stretches Ge–P"}, {"frequency_cm-1": 311, "symmetry": "B1", "area_percent_of_strongest": "<1", "kinetic_energy_and_motion": "P 77%, Ge 23%; stretches Ge–P"}, {"frequency_cm-1": 313, "symmetry": "B2", "area_percent_of_strongest": "<1", "kinetic_energy_and_motion": "P 76%, Ge 23%; stretches Ge–P"}, {"frequency_cm-1": 324, "symmetry": "A2", "area_percent_of_strongest": "<1", "kinetic_energy_and_motion": "P 74%, Ge 26%; stretches Ge–P"}, {"frequency_cm-1": 324, "symmetry": "B1", "area_percent_of_strongest": 14, "kinetic_energy_and_motion": "P 75%, Ge 25%; stretches Ge–P"}, {"frequency_cm-1": 326, "symmetry": "A1", "area_percent_of_strongest": 53, "kinetic_energy_and_motion": "P 68%, Ge 32%; stretches Ge–P"}, {"frequency_cm-1": 340, "symmetry": "A1", "area_percent_of_strongest": 12, "kinetic_energy_and_motion": "P 73%, Ge 27%; stretches Ge–P"}, {"frequency_cm-1": 345, "symmetry": "B2", "area_percent_of_strongest": 2, "kinetic_energy_and_motion": "P 70%, Ge 30%; stretches Ge–P"}, {"frequency_cm-1": 356, "symmetry": "A1", "area_percent_of_strongest": 78, "kinetic_energy_and_motion": "P 88%; stretches Ge–P"}, {"frequency_cm-1": 363, "symmetry": "B2", "area_percent_of_strongest": 4, "kinetic_energy_and_motion": "P 79%, Ge 21%; stretches Ge–P"}, {"frequency_cm-1": 365, "symmetry": "B1", "area_percent_of_strongest": 10, "kinetic_energy_and_motion": "P 72%, Ge 28%; stretches Ge–P"}, {"frequency_cm-1": 367, "symmetry": "A2", "area_percent_of_strongest": "<1", "kinetic_energy_and_motion": "P 74%, Ge 26%; stretches Ge–P"}, {"frequency_cm-1": 368, "symmetry": "A1", "area_percent_of_strongest": 2, "kinetic_energy_and_motion": "P 71%, Ge 29%; stretches Ge–P"}, {"frequency_cm-1": 377, "symmetry": "B2", "area_percent_of_strongest": 9, "kinetic_energy_and_motion": "P 66%, Ge 34%; stretches Ge–P"}, {"frequency_cm-1": 384, "symmetry": "A1", "area_percent_of_strongest": 9, "kinetic_energy_and_motion": "P 69%, Ge 31%; stretches Ge–P"}, {"frequency_cm-1": 400, "symmetry": "B2", "area_percent_of_strongest": 2, "kinetic_energy_and_motion": "P 70%, Ge 30%; stretches Ge–P"}], "optical_modes_by_where_symmetry_allows_them": {"Raman": "7A2", "Raman and infrared": "13A1 + 6B1 + 13B2"}, "mean_electronic_permittivity": 8.4}, "structure": {"cell": {"a": 3.63, "b": 8.412, "c": 10.444}, "sites": [["Na", "2a", 0, 0.1345, 0], ["Ge", "2a", 0, 0.2053, 0.2854], ["Ge", "2a", 0, 0.502, 0.8508], ["Ge", "2b", 0.5, 0.317, 0.5853], ["P", "2a", 0, 0.2725, 0.7209], ["P", "2b", 0.5, 0.129, 0.4226], ["P", "2b", 0.5, 0.434, 0.9875]], "relaxed_in": "r²SCAN", "starting_structure": "a measured one from the Crystallography Open Database"}, "ground_state": {"method": "r²SCAN", "program": "dft", "energy_above_hull_meV_per_atom": 0, "magnetic_order": "none"}, "notes_on_the_results": {"notes": ["Its lines under 50 cm⁻¹ aren't counted among the strongest, in the shares or in the efficiencies. They lie close to the laser's own line, and their areas go nearly as the inverse square of an unsure frequency. As calculated, and in percent of the strongest line above 50 cm⁻¹, the area is 161 at 47 cm⁻¹.", "The line at 356 cm⁻¹ is 78% as strong as the strongest, so the calculation's error could make them change places.", "In the vibration at 92 cm⁻¹, with the largest move of an atom taken as 0.1 Å, the first-order changes of length include 0.00 to +0.02 Å for Ge–P (2.32 to 2.40 Å long, and changing most at 2.36), −0.13 to +0.01 Å for Na–P (2.98 to 3.14 Å long, and changing most at 3.14) and −0.09 to +0.04 Å for Na–Ge (3.04 to 3.63 Å long, and changing most at 3.46).", "For the three strongest lines above 50 cm⁻¹, the sites with at least 15% of the kinetic energy are: Ge3 (46%) in the A1 line at 92 cm⁻¹; P3 (46%), P1 (24%) and P2 (18%) in the A1 line at 356 cm⁻¹; Ge1 (22%), Ge3 (19%), Na (19%) and Ge2 (19%) in the A1 line at 177 cm⁻¹. An element's sites are numbered in the structure's order.", "With a least direct gap of only 1.70 eV in r²SCAN, the Raman strengths are rough, and in our test a gap of 1.2 eV gave ZnO the wrong strongest line. They grow fast as a gap narrows, so any error in the gap shows in them, and a laser of 2.33 eV that is near the real gap, or above it, gives other strengths, by resonance."]}, "run_times": {"this_property": ["r²SCAN DFPT Γ-point phonons, permittivity and Born charges with their ground state (14 atoms, 60 k-points, 420-point k-mesh for the density and further k-points of its own for the field's response): 2.7 min on 16 vCPUs (AMD EPYC).", "r²SCAN DFPT Raman tensors and χ⁽²⁾ with their ground state (14 atoms, 63 k-points, 390-point k-mesh for the density and further k-points of its own for the field's response): 7.6 min on 16 vCPUs (Intel Xeon).", "Together these used 2.7 vCPU-hours."]}}